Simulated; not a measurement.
{"formula": "LaAuSb2", "space_group": "P4/nmm", "property": "the elastic constants, and the bulk, shear and Young's moduli", "method": {"name": "small strains, starting from the crystal as relaxed in PBEsol", "program": "our DFT code", "run_in": "PBEsol", "as_run": ["Our DFT code strained the relaxed crystal, in PBEsol."], "in_general": "The cell is strained slightly along each independent direction, its atoms are relaxed, and the elastic constants are read from the stresses, in the ground state's own method and magnetic order. The moduli are Hill's means for a dense polycrystal at 0 K. They say how a perfect crystal gives at first, and nothing of when it yields or breaks. Our DFT code, VASP or ABINIT gives the forces and stresses, and our own scripts fit the constants to them. Outside our DFT code they also relax the atoms, and they correct VASP's stress for its cutoff."}, "notes": ["Our DFT code strained the relaxed crystal, in PBEsol."], "structure": {"origin_choice": 2, "cell": {"a": 4.428, "c": 10.319}, "sites": [["La", "2c", 0.25, 0.25, 0.2523], ["Au", "2a", 0.75, 0.25, 0], ["Sb", "2b", 0.75, 0.25, 0.5], ["Sb", "2c", 0.25, 0.25, 0.8274]], "relaxed_in": "PBEsol", "starting_structure": "a measured one from the Crystallography Open Database"}, "values": {"bulk_modulus_in_GPa": 75, "shear_modulus_in_GPa": 32, "Young's_modulus_in_GPa": 85}, "notes_on_the_results": {"notes": ["Elastic constants in GPa (atoms relaxed under strains of about 2%, x along a and y in the plane of a and b): C₁₁ = 123, C₁₂ = 53.0, C₁₃ = 58.5, C₃₃ = 92.1, C₄₄ = 33.2, C₆₆ = 44.7.", "A polycrystal, by Hill's mean: bulk modulus 74.8 GPa, shear modulus 32.4 GPa, Young's modulus 84.9 GPa, Poisson's ratio 0.31."]}, "run_times": {"this_calculation": ["Our DFT code, PBEsol relaxation in a fixed cell for the elastic constants, 4 runs (8 atoms, 1,575 k-points): from 39 s (5 steps) to 98 s (6 steps) on 16 vCPUs (AMD EPYC), summing to 4.1 min."]}}